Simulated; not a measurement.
{"formula": "AgAlS2", "space_group": "I-42d", "property": "relaxed structure and ground state", "method": {"name": "RPBE", "program": "dft", "in_general": "The crystal is relaxed with density functional theory in a plane-wave PAW code, using RPBE, a GGA functional, with spin. DFT starts from a learned potential's guess (PET-MAD or PET-OMat) where that lies near the starting structure, and from the starting structure too where the guess goes far. A few collinear magnetic orders are tried wherever a moment survives, and the relaxation keeps the starting symmetry unless such an order lowers it. All this is at 0 K, for perfectly ordered crystals, without zero-point energy, spin–orbit coupling, a Hubbard U or long-range dispersion forces."}, "values": {"volume_Å3_per_atom": 22.52, "density_g_per_cm3": 3.67, "formation_energy_eV_per_atom": -0.73, "band_gap_eV": 1.92, "least_direct_gap_eV": 1.94, "magnetic_order": "none"}, "structure": {"cell": {"a": 5.836, "c": 10.577}, "sites": [["Ag", "4a", 0, 0, 0], ["Al", "4b", 0, 0, 0.5], ["S", "8d", 0.2979, 0.25, 0.125]], "relaxed_in": "RPBE", "starting_structure": "a measured one from the Crystallography Open Database", "before_relaxation": {"space_group": "I-42d", "cell": {"a": 5.695, "c": 10.26}, "sites": [["Ag", "4a", 0, 0, 0], ["Al", "4b", 0, 0, 0.5], ["S", "8d", 0.3, 0.25, 0.125]]}}, "measured": ["Measured at an unlisted temperature: a = 5.695 Å and c = 10.260 Å (Hahn et al., Zeitschrift für anorganische und allgemeine Chemie, 1953; COD 1509153). The relaxed volume is 8.3% larger. In the measured cell, the relaxed fractional coordinates put every atom within 0.02 Å of its measured place."], "notes_on_the_results": {"notes": ["Relaxed AgAlS₂: space group I-42d, 8 atoms in the primitive cell, 22.52 Å³ per atom, 3.67 g/cm³", "Neighbours: Ag has 4 S at 2.63 Å [AgS₄ tetrahedron, angles 105 to 120°]. Al has 4 S at 2.30 Å [AlS₄ tetrahedron]. S has 2 Al at 2.30 Å (118° apart) and 2 Ag at 2.63 Å. The shortest Ag–Ag distance is 3.94 Å, Ag–Al 3.94 Å and Al–Al 3.94 Å.", "Formation energy: −0.730 eV per atom, from fcc Ag (space group Fm-3m), fcc Al (space group Fm-3m) and orthorhombic S₈ (space group Fddd).", "Magnetism: no moments survive from a start with parallel spins.", "Band gap (RPBE): 1.92 eV, indirect, from a point near k = (0.58, 0, 0) to Γ. The least direct gap is 1.94 eV, at Γ. Here k is in the reciprocal axes of the conventional cell."]}, "run_times": {"this_calculation": ["RPBE single point, 2 runs (8 atoms): 6 s (75 k-points, spin-polarised) and 8 s (200 k-points) on 4 vCPUs (Intel Xeon).", "RPBE relaxation (8 atoms, 75 k-points, 6 steps): 6 s on 4 vCPUs (Intel Xeon).", "RPBE single point with band energies, 3 runs (8 atoms, 75 k-points): from 6 s (bands at 10 k-points) to 9 s (bands at 39 k-points) on 4 vCPUs (Intel Xeon), summing to 22 s.", "Together these used 2.8 vCPU-minutes."]}}